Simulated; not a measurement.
{"formula": "Gd3O4Cl", "space_group": "Cmcm", "property": "orbital make-up of the electronic states", "method": {"name": "r²SCAN, with Löwdin's projections of the states", "program": "our DFT code", "known_error": "In our tests on 61 crystals, our DFT code and VASP agreed within 0.05 eV on a centre and 1 point on a share nine times in ten, but another choice of orbitals often changes a share by 10 to 60% of itself, and typically moves a centre by 0.1 eV, or by 0.3 for an early metal's d and 0.7 for a metal's p."}, "notes": ["Our DFT code projects the states on free atoms' orbitals, made orthogonal by Löwdin's method, and our own script averages over energy, so counts and shares are approximate.", "A shell's centre is the mean energy of the middle 80% of its filled states, over all its element's atoms, and its marks are the means around their 10% and 90% points. Its count includes its share of the bonds, so a formally empty shell has one too.", "What a shell has below the lowest energy that is counted, as in the 2s bands of N, O and F, is left out, so its count can be short.", "r²SCAN puts Gd's filled 4f states about 3 eV too high, and its empty ones too low.", "Energies are from the valence-band top, and states are counted down to −12 eV. A shell may have gaps between its marks, so its centre is a mean and needn't be a level. Weight in a distant band can pull a mark far out, and the centre too.", "The shares of the highest filled and the lowest empty state are means over any states that are degenerate with them. Those within 0.3 eV can differ, since a flatter band nearby can outweigh that state.", "The rest of the states lies in shells that aren't named, such as most elements' outer s, or in no orbital, as between the atoms. At the lowest empty state it is so large that the named shells are a poor description. Most metals' empty p shells aren't projected on, so their neighbours' counts and shares take in part of that weight.", "The d shell of Gd is wide enough to take in part of the neighbours' states, so its weight in the filled states can be too high.", "These states are calculated without spin–orbit coupling, which would split Gd 4f.", "The remaining notes are on the crystal's structure and ground state.", "The gap in r²SCAN is typically 20 to 30% too narrow, by our tests.", "r²SCAN can choose the wrong magnetic order, or give one to a crystal that really has none."], "structure": {"cell": {"a": 4.065, "b": 11.839, "c": 11.799}, "sites": [["Gd", "4c", 0, 0.3746, 0.25], ["Gd", "8f", 0, 0.3235, 0.6006], ["O", "4c", 0, 0.5591, 0.25], ["O", "4c", 0, 0.7977, 0.25], ["O", "8f", 0, 0.2658, 0.0889], ["Cl", "4a", 0, 0, 0]], "relaxed_in": "r²SCAN", "starting_structure": "a calculated one, made by putting other elements into a structure from the Materials Project or the Crystallography Open Database and relaxing it with the learned potential PET-OMat"}, "values": {"filled_shells": {"Gd 5d": {"electrons_per_atom": 1.2, "centre_eV": -2.07, "lower_mark_eV": -3.1, "upper_mark_eV": -0.8}, "Gd 4f": {"electrons_per_atom": 7.1, "centre_eV": -2.03, "lower_mark_eV": -2.5, "upper_mark_eV": -1.2}, "O 2p": {"electrons_per_atom": 4.9, "centre_eV": -1.5, "lower_mark_eV": -2.8, "upper_mark_eV": -0.3}, "Cl 3p": {"electrons_per_atom": 5.5, "centre_eV": -2.35, "lower_mark_eV": -3.2, "upper_mark_eV": -1.1}}, "shares_within_0.3_eV_of_the_valence_band_top_percent": {"O 2p": 80, "Gd 4f": 12, "Gd 5d": 3, "Cl 3p": 1, "the rest": 3}, "shares_within_0.3_eV_of_the_conduction_band_bottom_percent": {"Gd 4f": 44, "Gd 5d": 20, "O 2p": 1, "Cl 3p": 1, "the rest": 34}, "shares_of_the_highest_filled_state_percent": {"O 2p": 89, "Gd 4f": 7, "Gd 5d": 1, "the rest": 3}, "shares_of_the_lowest_empty_state_percent": {"Gd 4f": 21, "Gd 5d": 9, "O 2p": 1, "the rest": 69}}, "ground_state": {"method": "r²SCAN", "program": "our DFT code", "energy_above_hull_meV_per_atom": 8, "magnetic_order": "antiferromagnetic"}, "run_times": {"this_property": ["Our DFT code, r²SCAN single point with density of states (16 atoms, 147 k-points, 1,125-point k-mesh for the density of states, spin-polarised): 6.2 min on 16 vCPUs (Intel Xeon)."]}}